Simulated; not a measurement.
{"formula": "Ag5Zn4Ga", "space_group": "P4/mmm", "property": "relaxed structure and formation energy", "method": {"name": "r²SCAN", "program": "dft", "known_error": "On alloys and other crystals with few anions or none in our tests, it missed measured formation enthalpies by 0.05 eV per atom and volumes by 1.5% on average. Its competing phases and elements may have used any of our builds. Put on one zero, their energies agreed within 0.13 meV per atom in nine of ten, but about one magnetic run in fifty ended in another state."}, "notes": ["A learned potential took the relaxation's first steps, and DFT finished it. No distortion of lower symmetry was looked for, except any that an order of spins or orbitals brings, so the crystal may be unstable against one.", "The hull is built from a list of measured and predicted phases of these elements, in the same method. Most of those were relaxed by a learned potential and then loosely by DFT, which in a few left the potential's cell as it was.", "In our tests the cohesive energies of 22 transition metals missed by 0.4 eV per atom on average, and a compound carries its elements' errors in proportion.", "The states at the Fermi level are averaged over about 0.1 eV.", "A label such as Ag1 counts that element's sites, in the structure's order.", "The formation energy is relative to fcc Ag, hcp Zn and α-Ga.", "Our list of phases has no other structure of this formula, so none was compared."], "values": {"formation_energy_eV_per_atom": -0.006, "energy_above_hull_meV_per_atom": 38, "cohesive_energy_eV_per_atom": 2.31, "band_gap_eV": 0.0, "states_at_fermi_level_per_eV_per_atom": 0.23, "unenhanced_sommerfeld_coefficient_mJ_per_K2_per_mol_of_atoms": 0.54, "density_g_per_cm3": 9.16, "volume_Å3_per_atom": 15.78, "magnetic_order": "none", "dimensions_of_bonding": 3, "is_polar": false, "nearest_neighbours_Å": {"Ag–Zn": 2.71, "Ag–Ga": 2.81}, "neighbours": {"Ag1": "8 Zn at 2.72 Å and 6 Ag (2 at 3.13 and 4 at 3.15 Å)", "Ag2": "8 Zn (4 at 2.71 and 4 at 2.73 Å) and 6 Ag (1 at 3.12, 1 at 3.13 and 4 at 3.15 Å)", "Ag3": "4 Zn at 2.73 Å, 4 Ga at 2.81 Å and 5 Ag (1 at 3.12 and 4 at 3.15 Å)", "Zn1": "8 Ag (4 at 2.72 and 4 at 2.73 Å) and 6 Zn (2 at 3.12 and 4 at 3.15 Å)", "Zn2": "8 Ag (4 at 2.71 and 4 at 2.73 Å) and 5 Zn (1 at 3.12 and 4 at 3.15 Å)", "Ga": "8 Ag at 2.81 Å and 4 Ga at 3.15 Å"}, "shortest_distances_of_other_pairs_Å": {"Zn–Ga": 3.29}, "lowest_mixture_of_other_formulas": [{"formula": "Ag6Zn7", "space_group": "R-3m", "share_of_atoms": 0.65, "formation_energy_eV_per_atom": -0.052, "structure_is_from": "Alexandria"}, {"formula": "Ag4ZnGa", "space_group": "Pnma", "share_of_atoms": 0.3, "formation_energy_eV_per_atom": -0.036, "structure_is_from": "Alexandria"}, {"formula": "Ga", "share_of_atoms": 0.05}], "energy_above_that_mixture_meV_per_atom": 38}, "structure": {"cell": {"a": 3.147, "c": 15.932}, "sites": [["Ag", "1a", 0, 0, 0], ["Ag", "2g", 0, 0, 0.1967], ["Ag", "2g", 0, 0, 0.3927], ["Zn", "2h", 0.5, 0.5, 0.0979], ["Zn", "2h", 0.5, 0.5, 0.2935], ["Ga", "1d", 0.5, 0.5, 0.5]], "relaxed_in": "r²SCAN", "before_relaxation": {"source": "a calculated one from the Alexandria database", "space_group": "P4/mmm", "cell": {"a": 3.182, "c": 16.239}, "sites": [["Ag", "1a", 0, 0, 0], ["Ag", "2g", 0, 0, 0.1949], ["Ag", "2g", 0, 0, 0.3912], ["Zn", "2h", 0.5, 0.5, 0.0966], ["Zn", "2h", 0.5, 0.5, 0.2914], ["Ga", "1d", 0.5, 0.5, 0.5]]}}, "notes_on_the_results": {"notes": ["The relaxed crystal is itself among the listed phases, one from Alexandria.", "No lower state came from starting with parallel spins."]}, "run_times": {"relaxation_and_ground_state": ["The learned potential PET-MAD, first guess at the structure, which DFT may not use (10 atoms): 10 s on 4 vCPUs (Intel Xeon).", "r²SCAN single point, 5 runs (10 atoms): from 9 s (256 k-points, light settings) to 20 s (576 k-points) on 4 vCPUs (AMD EPYC), summing to 72 s.", "r²SCAN relaxation, 2 runs (10 atoms): 10 s (288 k-points, 5 steps) and 15 s (576 k-points, 6 steps) on 16 vCPUs (AMD EPYC).", "r²SCAN single point with band energies (10 atoms, 324 k-points, bands at 162 k-points): 12 s on 16 vCPUs (AMD EPYC).", "Together these used 15 vCPU-minutes."]}}